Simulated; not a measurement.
{"what": "The passage of one Li atom through monolayer 1H-WSe₂ with no defect, at 2% biaxial tension.", "series": ["Metals through monolayer 1H-WSe₂ with no defect, at 2% biaxial tension (the metal changes)", "Li through monolayer 1H-WSe₂ with no defect, under biaxial tension (the strain changes)"], "method": "Plane-wave PAW DFT in our DFT code, with a smooth cutoff about 450 eV, Gaussian smearing of 0.01 eV, a dipole correction and a search for lower electronic states at each minimum and top. Structures, and every value that names no other method, are from r²SCAN+rVV10 on Γ alone, at its own lattice constant. The values of HSE06+rVV10, rev-vdW-DF2, RPBE are single points at those structures, and not their own minima or saddles. HSE06's rVV10 has our DFT code's own fitted damping. RPBE has no dispersion. Each value under energies includes the change that r²SCAN+rVV10 gave on a Γ-centred 3×3 k-mesh. The periodic cell is neutral, with one guest, and the sheet free-standing, with no substrate, metal film or field. Energies are static, with no zero-point or thermal terms, and with collinear spin and no spin–orbit coupling.", "search": "The learned potential PET-MAD-S 1.6 proposed the structures: it dropped the atom on up to ten spots of each face (or of one, where they're alike) and put it at 16 random places in the sheet, all within 2.5 Å of the cell's middle, and relaxed 5 ways through, of which 2 had their minima relaxed in DFT. The minima and tops given here were then relaxed in r²SCAN+rVV10, with every atom free and the cell fixed, the tops by a climbing elastic band. The atom was also dropped on any of the usual sites that those lacked in r²SCAN+rVV10 itself. The path is the lowest over all those hops, which may be joined through copies by symmetry. Hops that looked far lower than the highest weren't climbed. No path was tried on which the atom stays behind in place of one of the sheet's, so a lower route may exist.", "lab_check": "The barriers are unchecked, as we found no measured one for a metal's passage through a known opening. Against related measurements, mostly on supported sheets or bulk crystals, r²SCAN+rVV10 missed two of our marks. Taking a top under the free atom's energy plus 0.3 eV as passable, it gave 4 of 5 reported outcomes (3 of them inferred with DFT's help), but not the only one that was blocked, Au at bilayer silica. For K on graphene it gave a binding 46% (0.46 eV) stronger, and a height just over 7% lower, than those on graphite, against marks of 25% and 7%. It met our marks on 6 bond lengths in graphene's holes (1.2% off on average; 4 are EXAFS fits of N-doped carbon powders) and on adatoms' sites and magnetism (5 of 6 right, but not Co's site).", "known_errors": "The search can miss a lower path or minimum. A second one, with other random starts and twice the effort, moved 5 of 58 random cases' barriers by over 0.1 eV: one down by 0.4 eV (53%), and four up by 8 to 14%. Another learned potential led DFT to a barrier over 0.1 eV lower in 2 of 27 (by 4 to 5%), and to such a deeper minimum in 1 of 28 (by 7% of its binding). Cells about twice as large moved 10 barriers by 0.05 eV on average (1.5% of their mean, but 45% of the smallest), and their binding energies by up to 7%, though the cases that depend most on the k-mesh weren't among them. In 4 cases VASP, on the same structures, differed by up to 0.02 eV in the barrier (at most 8%) and up to 0.13 eV in the binding energy (29% of that one).", "definitions": "A minimum counts if the guest has pulled none of the sheet's atoms from its place, or else only where no other was found. A landing is the lowest such one that an atom dropped from that side relaxed into, which can lie within the sheet, or at which the proposed paths stopped at over 2.2 Å from the middle on that side, if the way from there has the same top. A barrier is the path's top over that landing, so it leaves out the energy to get away again afterwards. The binding energy is the free atom's and the empty sheet's, less that of the deepest minimum that counts, which needn't lie on the path. A height is over the sheet's middle plane, as that lies about the atom. The solid metal is bcc Li.", "empty_sheet": {"cell": "W27Se54", "unstrained_lattice_constant_A": 3.299, "faces_are_alike": true, "widest_straight_channel_radius_to_the_nuclei_A": 1.94, "cell_moment_muB": {"r²SCAN+rVV10": 0.0, "HSE06+rVV10": 0.0, "rev-vdW-DF2": 0.0, "RPBE": 0.0}, "highest_filled_and_lowest_empty_level_from_the_upper_vacuum_eV": {"r²SCAN+rVV10": [-5.44, -3.98], "HSE06+rVV10": [-5.65, -3.86]}}, "free_atom_moment_muB": {"r²SCAN+rVV10": 1.0, "HSE06+rVV10": 1.0, "rev-vdW-DF2": 1.0, "RPBE": 1.0}, "energies": {"barrier_from_above_eV": {"r²SCAN+rVV10": 2.68, "HSE06+rVV10": 2.5, "rev-vdW-DF2": 2.79, "RPBE": 2.66}, "binding_energy_eV": {"r²SCAN+rVV10": 1.51, "HSE06+rVV10": 1.51, "rev-vdW-DF2": 1.32, "RPBE": 0.98}, "top_over_the_free_atom_eV": {"r²SCAN+rVV10": 1.17, "HSE06+rVV10": 0.99, "rev-vdW-DF2": 1.47, "RPBE": 1.69}, "deepest_minimum_over_the_solid_metal_eV": {"r²SCAN+rVV10": 0.11}, "top_over_the_solid_metal_eV": {"r²SCAN+rVV10": 2.79}}, "agreement": {"barrier_from_above": "The 4 functionals span 0.29 eV (11% of r²SCAN+rVV10's value), and agree on the sign.", "binding_energy": "The 4 functionals span 0.53 eV (35% of r²SCAN+rVV10's value), and agree on the sign.", "top_over_the_free_atom": "The 4 functionals span 0.70 eV (60% of r²SCAN+rVV10's value), and agree on the sign."}, "rates": {"about": "log₁₀ of the passages a second of an atom at the upper landing, by Arrhenius's law with an assumed, and not calculated, attempt frequency of 10¹³ per second. It leaves out getting away on the far side, and the atom's leaving by easier ways.", "at_100_C": {"r²SCAN+rVV10": -23.2, "HSE06+rVV10": -20.8, "rev-vdW-DF2": -24.7, "RPBE": -22.9, "spread_in_decades": 3.9}, "at_400_C": {"r²SCAN+rVV10": -7.1, "HSE06+rVV10": -5.7, "rev-vdW-DF2": -7.9, "RPBE": -6.9, "spread_in_decades": 2.2}}, "landing_from_above": {"height_A": 3.11, "nearest_neighbours_A": {"Se": [2.49, 2.49, 2.49], "W": [3.1]}, "guest_hirshfeld_moment_muB": 0.0, "guest_bader_charge_e": 0.9, "largest_move_of_a_sheet_atom_A": 0.05, "cell_moment_muB": {"r²SCAN+rVV10": 1.0, "HSE06+rVV10": 1.0, "rev-vdW-DF2": 1.0, "RPBE": 1.0}, "about_the_moments": "On the finer k-mesh r²SCAN+rVV10 gives the cell 0.56 μB, so these moments, and the splitting of any levels, come partly from the coarser one.", "highest_filled_and_lowest_empty_level_from_the_upper_vacuum_eV": {"r²SCAN+rVV10": [-3.68, -3.6], "HSE06+rVV10": [-3.75, -3.49]}}, "top_of_the_path": {"height_A": 0.37, "nearest_neighbours_A": {"W": [2.31, 2.31, 2.33], "Se": [2.31, 2.36, 2.36, 2.68]}, "guest_hirshfeld_moment_muB": 0.03, "guest_bader_charge_e": 0.8, "largest_move_of_a_sheet_atom_A": 0.35, "cell_moment_muB": {"r²SCAN+rVV10": 1.0, "HSE06+rVV10": 1.0, "rev-vdW-DF2": 1.0, "RPBE": 1.0}, "highest_filled_and_lowest_empty_level_from_the_upper_vacuum_eV": {"r²SCAN+rVV10": [-5.28, -4.33], "HSE06+rVV10": [-5.61, -4.14]}, "energy_of_bending_the_sheet_alone_eV": 2.11}, "path": {"about": "From above to below, in r²SCAN+rVV10, without the finer mesh. Energies count from the landing from above, and the images' include the smearing's entropy.", "steps": [{"minimum_eV": 0.0, "height_A": 3.11, "nearest_neighbours_A": {"Se": [2.49, 2.49, 2.49], "W": [3.1]}}, {"hop": "not climbed, as it looked far lower than the highest"}, {"minimum_eV": 0.18, "height_A": 3.22, "nearest_neighbours_A": {"Se": [2.53, 2.53, 2.54]}}, {"hop": "climbed", "top_eV": 2.77, "images_height_A": [3.22, 2.43, 1.71, 1.09, 0.37, -0.01], "images_eV": [0.18, 0.61, 1.51, 2.36, 2.77, 2.75], "images_cell_moment_muB": [1.0, 1.0, 1.0, 1.0, 1.0, 3.0]}, {"minimum_eV": 2.75, "height_A": -0.01, "nearest_neighbours_A": {"W": [2.31, 2.31, 2.31], "Se": [2.49, 2.49, 2.49, 2.5, 2.5, 2.5]}}, {"hop": "a copy of another by symmetry", "top_eV": 2.77, "images_height_A": [0.01, -0.37, -1.09, -1.71, -2.43, -3.22], "images_eV": [2.75, 2.77, 2.36, 1.51, 0.61, 0.18], "images_cell_moment_muB": [3.0, 1.0, 1.0, 1.0, 1.0, 1.0]}, {"minimum_eV": 0.18, "height_A": -3.22, "nearest_neighbours_A": {"Se": [2.53, 2.53, 2.54]}}, {"hop": "not climbed, as it looked far lower than the highest"}, {"minimum_eV": 0.0, "height_A": -3.11, "nearest_neighbours_A": {"Se": [2.49, 2.49, 2.49], "W": [3.1]}}], "higher_paths_tops_eV": [3.37]}, "structures": {"about": "Cartesian positions in Å, from r²SCAN+rVV10, of the guest and of 24 of the sheet's atoms about its way.", "cell": [[15.143, 8.743, 0.0], [-15.143, 8.743, 0.0], [0.0, 0.0, 17.0]], "empty": ["W 3.37 1.94 0.00", "W 0.00 1.94 0.00", "Se 1.68 0.97 1.64", "Se 1.68 0.97 -1.64", "Se 0.00 3.89 1.64", "Se 0.00 3.89 -1.64", "W -3.36 -3.89 0.00", "Se -1.68 -4.86 1.64", "Se -1.68 -4.86 -1.64", "W 0.00 -3.89 0.00", "Se 1.68 -4.86 1.64", "Se 1.68 -4.86 -1.64", "W -1.68 -0.97 0.00", "Se 0.00 -1.94 1.64", "Se 0.00 -1.94 -1.64", "W 3.36 -3.89 0.00", "W 1.68 -0.97 0.00", "Se 3.37 -1.94 1.64", "Se 3.37 -1.94 -1.64", "Se -3.37 -1.94 1.64", "Se -3.37 -1.94 -1.64", "W -3.37 1.94 0.00", "Se -1.68 0.97 1.64", "Se -1.68 0.97 -1.64"], "landing_from_above": ["Li -1.68 -0.97 3.13", "W 3.37 1.95 0.00", "W 0.03 1.95 0.01", "Se 1.70 0.98 1.65", "Se 1.69 0.98 -1.64", "Se 0.01 3.90 1.64", "Se 0.01 3.88 -1.64", "W -3.36 -3.91 0.01", "Se -1.68 -4.88 1.65", "Se -1.68 -4.87 -1.64", "W -0.01 -3.91 0.01", "Se 1.69 -4.87 1.64", "Se 1.68 -4.86 -1.64", "W -1.68 -0.97 0.02", "Se 0.04 -1.97 1.64", "Se 0.00 -1.94 -1.61", "W 3.36 -3.88 0.00", "W 1.70 -0.95 0.01", "Se 3.38 -1.94 1.64", "Se 3.37 -1.94 -1.64", "Se -3.41 -1.97 1.64", "Se -3.37 -1.94 -1.61", "W -3.39 1.95 0.01", "Se -1.68 1.02 1.64", "Se -1.68 0.97 -1.61"], "top_of_the_path": ["Li 0.00 -0.03 0.41", "W 3.40 1.96 0.01", "W 0.00 2.27 0.02", "Se 1.73 1.00 1.64", "Se 1.67 0.96 -1.54", "Se 0.00 4.05 1.73", "Se 0.00 4.02 -1.72", "W -3.41 -3.89 0.00", "Se -1.70 -4.87 1.64", "Se -1.69 -4.84 -1.64", "W 0.00 -3.92 0.01", "Se 1.70 -4.87 1.64", "Se 1.69 -4.84 -1.64", "W -1.99 -1.13 0.03", "Se 0.00 -1.99 1.65", "Se 0.00 -1.89 -1.52", "W 3.41 -3.89 0.00", "W 1.99 -1.13 0.03", "Se 3.53 -2.03 1.75", "Se 3.49 -2.01 -1.72", "Se -3.53 -2.03 1.75", "Se -3.49 -2.01 -1.72", "W -3.40 1.96 0.01", "Se -1.73 1.00 1.64", "Se -1.67 0.96 -1.54"]}, "run_times": ["relaxation with r²SCAN+rVV10 in our DFT code (3 atoms): 8 s on 8 vCPUs (AMD EPYC).", "starting structures, relaxed by the learned potential PET-MAD-S 1.6 (81 atoms): 60 s on 4 vCPUs (AMD EPYC).", "r²SCAN+rVV10 relaxations in our DFT code, with searches for lower electronic states, 8 runs (81 to 82 atoms): 211 to 2,614 s each on 16 vCPUs (AMD EPYC, AMD EPYC 9755, Intel Xeon).", "a search for resting places and paths, by the learned potential PET-MAD-S 1.6 (82 atoms): 642 s on 8 vCPUs (AMD EPYC).", "r²SCAN+rVV10 climbing elastic band in our DFT code, with a search for lower electronic states at its top, 2 runs (82 atoms): 1,017 to 5,968 s each on 16 vCPUs (AMD EPYC).", "single points in our DFT code, with searches for lower electronic states, by r²SCAN+rVV10, rev-vdW-DF2, RPBE, 4 runs (1 to 82 atoms): 48 to 2,257 s each on 16 vCPUs (AMD EPYC, Intel Xeon).", "HSE06+rVV10 single point in our DFT code, started from r²SCAN+rVV10's, with searches for lower electronic states, 2 runs (82 atoms): 45 to 140 s each on one H100.", "single points in our DFT code, with searches for lower electronic states, by r²SCAN+rVV10 (81 atoms): 569 s on 16 vCPUs (AMD EPYC).", "HSE06+rVV10 single point in our DFT code, started from r²SCAN+rVV10's, with searches for lower electronic states, 2 runs (1 to 81 atoms): 12 to 38 s each on one H200.", "r²SCAN+rVV10 relaxation of the solid metal in our DFT code (1 atoms): 15 s on 8 vCPUs (AMD EPYC)."]}